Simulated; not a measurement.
{"formula": "Ti4V2In5", "space_group": "P2/m", "property": "orbital make-up of the electronic states", "method": {"name": "r²SCAN, with Löwdin's projections of the states", "program": "our DFT code", "known_error": "In our tests on 61 crystals, our DFT code and VASP agreed within 0.05 eV on a centre and 1 point on a share nine times in ten, but another choice of orbitals often changes a share by 10 to 60% of itself, and typically moves a centre by 0.1 eV, or by 0.3 for an early metal's d and 0.7 for a metal's p."}, "notes": ["Our DFT code projects the states on free atoms' orbitals, made orthogonal by Löwdin's method, and our own script averages over energy, so counts and shares are approximate.", "A shell's centre is the mean energy of the middle 80% of its filled states, over all its element's atoms, and its marks are the means around their 10% and 90% points. Its count includes its share of the bonds, so a formally empty shell has one too.", "Energies are from the Fermi level, and states are counted down to −17 eV. A shell may have gaps between its marks, so its centre is a mean and needn't be a level. Weight in a distant band can pull a mark far out, and the centre too.", "Densities of states are of both spins, and are converged to about 5%, except beside narrow peaks and in dips. Those at the Fermi level are averaged over about 0.1 eV, so beside a steep edge they take in its tail.", "The rest of the states lies in shells that aren't named, such as most elements' outer s, or in no orbital, as between the atoms. Most metals' empty p shells aren't projected on, so their neighbours' counts and shares take in part of that weight.", "These states are calculated without spin–orbit coupling, which would split In 5p."], "caution": "The crystal's structure or ground state is in some doubt; see the notes after the results.", "structure": {"cell": {"a": 7.541, "b": 3.114, "c": 8.911, "beta": 97.82}, "sites": [["Ti", "2m", 0.2622, 0, 0.5753], ["Ti", "2m", 0.3137, 0, 0.1649], ["V", "2n", 0.44, 0.5, 0.3936], ["In", "1b", 0, 0.5, 0], ["In", "2n", 0.0502, 0.5, 0.3323], ["In", "2n", 0.3499, 0.5, 0.8648]], "relaxed_in": "r²SCAN", "starting_structure": "a calculated one from the Alexandria database"}, "values": {"filled_shells": {"Ti 3d": {"electrons_per_atom": 2.9, "centre_eV": -1.38, "lower_mark_eV": -3.6, "upper_mark_eV": -0.3}, "V 3d": {"electrons_per_atom": 4.1, "centre_eV": -1.59, "lower_mark_eV": -2.9, "upper_mark_eV": -0.4}, "In 5s": {"electrons_per_atom": 1.1, "centre_eV": -5.96, "lower_mark_eV": -8.7, "upper_mark_eV": -2.4}, "In 5p": {"electrons_per_atom": 2.3, "centre_eV": -3.07, "lower_mark_eV": -7.1, "upper_mark_eV": -0.8}}, "states_at_the_fermi_level_per_eV_per_atom": 0.35, "mean_states_per_eV_per_atom_in_ranges_from_the_fermi_level": {"−1.5 to 0 eV": 0.88, "−0.3 to 0 eV": 0.67, "0 to 0.3 eV": 0.54, "0 to 1.5 eV": 0.87}, "shares_at_the_fermi_level_percent": {"Ti 3d": 58, "In 5p": 18, "V 3d": 18, "In 5s": 2, "the rest": 5}, "states_at_the_fermi_level_per_eV_per_atom_of_its_element": {"Ti 3d": 0.56, "V 3d": 0.34, "In 5s": 0.014, "In 5p": 0.14}}, "ground_state": {"method": "r²SCAN", "program": "our DFT code", "energy_above_hull_meV_per_atom": 71, "magnetic_order": "antiferromagnetic", "kind_of_order_is_decided_in_this_method": false}, "notes_on_the_results": {"notes": ["Within 1.5 eV of the Fermi level the density of states, per eV and atom and averaged over about 0.1 eV, is highest (1.22) at the upper end of that range. Within 1.5 eV of the Fermi level it is lowest (0.35) at the Fermi level.", "The remaining notes are on the crystal's structure and ground state.", "The magnetic order is undecided, since the lowest states are too close to rank with confidence. Only some starts reach its moments, and DFT often gives such a metal moments that the real one lacks, so this one's may not be real."]}, "run_times": {"this_property": ["Our DFT code, r²SCAN single point with density of states (22 atoms, 7×7×7 k-mesh, 12×12×12 k-mesh for the density of states, spin-polarised): 6.9 min on 16 vCPUs (Intel Xeon)."]}}